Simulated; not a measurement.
{"formula": "KCu(HSeO3)2Br", "space_group": "P2/c", "property": "band gap", "method": {"name": "HSE06, without phonons or spin–orbit coupling", "program": "dft", "known_error": "In our tests on nine magnetic oxides of copper, HSE06's gap was always wider than the measured one, by 1.4 eV on average."}, "notes": ["Excitations within a partly filled d shell can absorb light far below this gap.", "Coordinates of k are in the reciprocal axes of the conventional cell.", "The remaining notes are on the crystal's structure and ground state.", "r²SCAN can choose the wrong magnetic order, or give one to a crystal that really has none."], "values": {"band_gap_eV": 3.34, "gap_type": "indirect", "valence_top_at": "zone-boundary point k = (0.5, 0, 0)", "conduction_bottom_at": "zone-boundary point k = (0.5, 0.5, −0.5)", "least_direct_gap_eV": 3.37, "least_direct_gap_at": "zone-boundary point k = (0.5, 0, 0)", "sizes_of_the_largest_moments_within_atomic_spheres_μB": {"Cu": 0.76}}, "structure": {"cell": {"a": 6.284, "b": 6.051, "c": 10.498, "beta": 101.03}, "sites": [["K", "2e", 0, 0.1641, 0.25], ["Cu", "2f", 0.5, 0.4935, 0.25], ["H", "4g", 0.071, 0.3372, 0.594], ["Se", "4g", 0.2974, 0.3098, 0.98], ["Br", "2f", 0.5, 0.9565, 0.25], ["O", "4g", 0.0352, 0.2119, 0.9161], ["O", "4g", 0.2393, 0.4481, 0.1118], ["O", "4g", 0.3147, 0.4712, 0.3802]], "relaxed_in": "r²SCAN", "starting_structure": "a calculated one from the Open Quantum Materials Database"}, "ground_state": {"method": "r²SCAN", "program": "dft", "energy_above_hull_meV_per_atom": 0, "band_gap_eV": 1.15, "magnetic_order": "antiferromagnetic"}, "run_times": {"this_property": ["HSE06 single point with band energies (26 atoms, 24 k-points, bands at 4 k-points, spin-polarised): 77 s on 16 vCPUs (Intel Xeon)."]}}